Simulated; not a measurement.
{"series": "CH3CH(CH3)NCHCH3* → CH3CH(CH3)NCCH3* + H*, on the clean faces of conductors", "what_changes": "the face", "about": "These values are gathered from the members' own records, and the series may have further members that aren't given here. A pair of members is compared in the methods that have both. The methods disagree on it if two put it in opposite orders, each by more than any stated margin, and it's otherwise too close to tell if one is within that margin. Signs are counted likewise. A percentage is null where the mean size is within the margin. Agreement between methods doesn't show that they're right.", "quantities": [{"quantity": "the reaction's energy, in eV", "methods_and_checks": ["Plane-wave PAW DFT. rev-vdW-DF2 made the structures and vibrations, from starts that learned potentials proposed, and r²SCAN+rVV10, optB88-vdW and RPBE are single points on those structures. optB88-vdW is close kin to rev-vdW-DF2, so their agreement shows little, and RPBE has no dispersion, so it binds large fragments too weakly. A star marks what is adsorbed. Each fragment is alone in its cell on a clean face, where a film that grows is crowded and rough. Energies are electronic, with no zero-point energy unless they say so. Against 9 binding energies of H, O and small molecules on Ru, Rh and Ir, derived from measurements, the mean absolute error was 0.33 eV (29% of the mean size) in rev-vdW-DF2, 0.49 (43%) in r²SCAN+rVV10, 0.33 (29%) in optB88-vdW and 0.29 (25%) in RPBE. In rev-vdW-DF2, all of them were too strong. RPBE's error is mostly that of NH₃ and two alkanes, which it binds too weakly or not at all. In rev-vdW-DF2, 7 differences between them of over 0.2 eV (0.61 on average) were 25% off, and 100% had the right sign. So rev-vdW-DF2 missed our pass mark (0.2 eV and 25%, with differences under 50% off and 85% right in sign). Trends between faces are barely tested. No measured case had a halogen, a precursor or a large ligand, or was on Mo or a compound."], "members": [{"member": "CoSi₂(110)", "rev-vdW-DF2": -0.07, "r²SCAN+rVV10": -0.23, "optB88-vdW": -0.01, "RPBE": 0.04}, {"member": "CoSi₂(111)", "rev-vdW-DF2": -0.4, "r²SCAN+rVV10": -0.58, "optB88-vdW": -0.34, "RPBE": -0.55}, {"member": "NiAl(100)", "rev-vdW-DF2": -0.13, "r²SCAN+rVV10": -0.08, "optB88-vdW": -0.19, "RPBE": -0.11}, {"member": "NiAl(110)", "rev-vdW-DF2": -0.15, "r²SCAN+rVV10": -0.35, "optB88-vdW": -0.07, "RPBE": 0.17}, {"member": "NiSi(010)", "rev-vdW-DF2": -0.01, "r²SCAN+rVV10": -0.09, "optB88-vdW": -0.04, "RPBE": -0.01}, {"member": "NiSi(111)", "rev-vdW-DF2": -0.08, "r²SCAN+rVV10": -0.13, "optB88-vdW": -0.13, "RPBE": -0.27}, {"member": "Ni₂Al₃(10-11)", "rev-vdW-DF2": 0.04, "r²SCAN+rVV10": -0.04, "optB88-vdW": -0.01, "RPBE": 0.26}, {"member": "η₂-CuAl(001)", "rev-vdW-DF2": 0.11, "r²SCAN+rVV10": 0.06, "optB88-vdW": 0.07, "RPBE": -0.07}, {"member": "θ-CuAl₂(001)", "rev-vdW-DF2": 0.77, "r²SCAN+rVV10": 0.97, "optB88-vdW": 0.7, "RPBE": 0.62}, {"member": "θ-CuAl₂(101)", "rev-vdW-DF2": 0.07, "r²SCAN+rVV10": -0.14, "optB88-vdW": 0.1, "RPBE": 0.0}], "agreement": {"margin": 0.05, "all methods but RPBE": {"on_each_member's_sign": {"agree": 6, "disagree": 1, "too_close_to_tell": 3}, "on_each_pair's_order": {"agree": 28, "disagree": 6, "too_close_to_tell": 11}}, "all methods": {"on_each_member's_sign": {"agree": 4, "disagree": 3, "too_close_to_tell": 3}, "on_each_pair's_order": {"agree": 20, "disagree": 15, "too_close_to_tell": 10}}, "r²SCAN+rVV10 against rev-vdW-DF2": {"on_each_member's_sign": {"agree": 7, "disagree": 1, "too_close_to_tell": 2}, "on_each_pair's_order": {"agree": 32, "disagree": 2, "too_close_to_tell": 11}, "mean_difference": -0.076, "mean_absolute_difference_as_percent_of_the_mean_size": 68.9, "mean_absolute_difference_in_changes_between_members_as_percent_of_their_mean_size": 46.6}, "optB88-vdW against rev-vdW-DF2": {"on_each_member's_sign": {"agree": 7, "disagree": 0, "too_close_to_tell": 3}, "on_each_pair's_order": {"agree": 35, "disagree": 1, "too_close_to_tell": 9}, "mean_difference": -0.007, "mean_absolute_difference_as_percent_of_the_mean_size": 29.0, "mean_absolute_difference_in_changes_between_members_as_percent_of_their_mean_size": 21.7}, "RPBE against rev-vdW-DF2": {"on_each_member's_sign": {"agree": 4, "disagree": 2, "too_close_to_tell": 4}, "on_each_pair's_order": {"agree": 27, "disagree": 8, "too_close_to_tell": 10}, "mean_difference": -0.007, "mean_absolute_difference_as_percent_of_the_mean_size": 77.0, "mean_absolute_difference_in_changes_between_members_as_percent_of_their_mean_size": 67.3}}}, {"quantity": "the barrier, as the rise from the reactants to the highest of them, the top and the products, in eV", "methods_and_checks": ["Plane-wave PAW DFT. rev-vdW-DF2 made the structures and vibrations, from starts that learned potentials proposed, and r²SCAN+rVV10, optB88-vdW and RPBE are single points on those structures. optB88-vdW is close kin to rev-vdW-DF2, so their agreement shows little, and RPBE has no dispersion, so it binds large fragments too weakly. A star marks what is adsorbed. Each fragment is alone in its cell on a clean face, where a film that grows is crowded and rough. Energies are electronic, with no zero-point energy unless they say so. Against 15 barriers of small molecules on Ru, Rh, Ir and NiAl, derived from measurements (three are those of functionals that match molecular beams, one of them RPBE), the mean absolute error was 0.41 eV (46% of the mean size) in rev-vdW-DF2, 0.50 (55%) in r²SCAN+rVV10, 0.35 (39%) in optB88-vdW and 0.16 (18%) in RPBE. On average rev-vdW-DF2 put the 7 from the gas 0.56 eV (77%) too low, the 5 splittings on the surface 0.29 eV (31%) too low and the 3 recombinations 0.28 eV (22%) too high. In rev-vdW-DF2, 29 differences between them of over 0.2 eV (0.87 on average) were 58% off, and 86% had the right sign. So rev-vdW-DF2 missed our pass mark (0.2 eV and 25%, with differences under 50% off and 85% right in sign). RPBE met it. Trends between faces are barely tested. No measured case had a halogen, a precursor or a large ligand, or was on Mo or a silicide."], "members": [{"member": "CoSi₂(110)", "rev-vdW-DF2": 0.47, "r²SCAN+rVV10": 0.44, "optB88-vdW": 0.57, "RPBE": 0.58}, {"member": "CoSi₂(111)", "rev-vdW-DF2": 0.53, "r²SCAN+rVV10": 0.43, "optB88-vdW": 0.61, "RPBE": 0.38}, {"member": "NiAl(100)", "rev-vdW-DF2": 0.48, "r²SCAN+rVV10": 0.49, "optB88-vdW": 0.49, "RPBE": 0.42}, {"member": "NiAl(110)", "rev-vdW-DF2": 0.57, "r²SCAN+rVV10": 0.38, "optB88-vdW": 0.72, "RPBE": 1.11}, {"member": "NiSi(010)", "rev-vdW-DF2": 0.74, "r²SCAN+rVV10": 0.76, "optB88-vdW": 0.75, "RPBE": 0.79}, {"member": "NiSi(111)", "rev-vdW-DF2": 0.59, "r²SCAN+rVV10": 0.57, "optB88-vdW": 0.6, "RPBE": 0.51}, {"member": "Ni₂Al₃(10-11)", "rev-vdW-DF2": 0.51, "r²SCAN+rVV10": 0.51, "optB88-vdW": 0.51, "RPBE": 0.47}, {"member": "η₂-CuAl(001)", "rev-vdW-DF2": 0.44, "r²SCAN+rVV10": 0.41, "optB88-vdW": 0.44, "RPBE": 0.36}, {"member": "θ-CuAl₂(001)", "rev-vdW-DF2": 1.11, "r²SCAN+rVV10": 1.16, "optB88-vdW": 1.08, "RPBE": 0.97}, {"member": "θ-CuAl₂(101)", "rev-vdW-DF2": 0.83, "r²SCAN+rVV10": 0.74, "optB88-vdW": 0.91, "RPBE": 0.8}], "agreement": {"margin": 0.05, "all methods but RPBE": {"on_each_member's_sign": {"agree": 10, "disagree": 0}, "on_each_pair's_order": {"agree": 26, "disagree": 7, "too_close_to_tell": 12}}, "all methods": {"on_each_member's_sign": {"agree": 10, "disagree": 0}, "on_each_pair's_order": {"agree": 23, "disagree": 12, "too_close_to_tell": 10}}, "r²SCAN+rVV10 against rev-vdW-DF2": {"on_each_member's_sign": {"agree": 10, "disagree": 0}, "on_each_pair's_order": {"agree": 29, "disagree": 3, "too_close_to_tell": 13}, "mean_difference": -0.038, "mean_absolute_difference_as_percent_of_the_mean_size": 8.6, "mean_absolute_difference_in_changes_between_members_as_percent_of_their_mean_size": 35.5}, "optB88-vdW against rev-vdW-DF2": {"on_each_member's_sign": {"agree": 10, "disagree": 0}, "on_each_pair's_order": {"agree": 32, "disagree": 0, "too_close_to_tell": 13}, "mean_difference": 0.041, "mean_absolute_difference_as_percent_of_the_mean_size": 7.5, "mean_absolute_difference_in_changes_between_members_as_percent_of_their_mean_size": 28.9}, "RPBE against rev-vdW-DF2": {"on_each_member's_sign": {"agree": 10, "disagree": 0}, "on_each_pair's_order": {"agree": 28, "disagree": 5, "too_close_to_tell": 12}, "mean_difference": 0.012, "mean_absolute_difference_as_percent_of_the_mean_size": 20.4, "mean_absolute_difference_in_changes_between_members_as_percent_of_their_mean_size": 86.7}}}]}